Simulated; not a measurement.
{"formula": "MoCr2Pt8", "space_group": "C2/m", "property": "electric field gradients and quadrupole couplings", "method": {"name": "r²SCAN", "program": "dft", "known_error": "These runs use the DFT code's usual PAW data, as the ground state did."}, "notes": ["The gradients are for atoms at rest. Vzz is the tensor's principal value of largest size. A coupling is the size of eQVzz/h, for the isotope's tabulated quadrupole moment Q (Stone, IAEA, INDC(NDS)-0833, 2021). A site's number counts its element's sites in the structure's order.", "Spin–orbit coupling is left out, which can move the gradients at and beside Pt. In our tests it moved some heavy elements' by next to nothing, and Bi's in Bi₂Se₃ by over half.", "The gradients are those of the magnetic state, whose order, uneven filling of the orbitals or slight distortion can give a site a gradient or an asymmetry that the structure's symmetry forbids. Where it makes a site's atoms differ, the largest is given. An NQR line leaves out the hyperfine field of that order, which would split it.", "The remaining notes are on the crystal's structure and ground state.", "r²SCAN puts the magnetic metals Cr, Fe and Co too low in energy beside many of their compounds, so one that has been made can seem unstable, most of all where that element is among its competing phases.", "r²SCAN can give a metal moments that are too large, or that the real one lacks, and can choose the wrong order."], "caution": "Some of these results are doubtful; see the notes after them.", "values": {"sites": {"Mo": {"Vzz_1e21_V_per_m2": 1.1, "asymmetry": 0.35, "isotope": "95Mo", "quadrupole_coupling_size_MHz": 0.586, "highest_NQR_line_MHz": 0.172}, "Cr": {"Vzz_1e21_V_per_m2": -1.33, "asymmetry": 0.45, "isotope": "53Cr", "quadrupole_coupling_size_MHz": 4.81, "highest_NQR_line_MHz": 2.49}, "Pt1": {"Vzz_1e21_V_per_m2": 8.54, "asymmetry": 0.27, "Vzz_axis": "at 47° to its shortest bond (to Cr)"}, "Pt2": {"Vzz_1e21_V_per_m2": 2.34, "asymmetry": 0.57, "Vzz_axis": "along its bonds to Mo and Pt"}, "Pt3": {"Vzz_1e21_V_per_m2": -9.34, "asymmetry": 0.47, "Vzz_axis": "at 47° to its shortest bond (to Pt)"}, "Pt4": {"Vzz_1e21_V_per_m2": -3.05, "asymmetry": 0.37, "Vzz_axis": "at 51° to its shortest bond (to Cr)"}}}, "structure": {"cell": {"a": 14.026, "b": 3.927, "c": 6.222, "beta": 106.1}, "sites": [["Mo", "2a", 0, 0, 0], ["Cr", "4i", 0.2781, 0, 0.3647], ["Pt", "4i", 0.0968, 0, 0.4468], ["Pt", "4i", 0.1823, 0, 0.9181], ["Pt", "4i", 0.3639, 0, 0.8152], ["Pt", "4i", 0.4529, 0, 0.2712]], "relaxed_in": "r²SCAN", "starting_structure": "a calculated one from the Alexandria database"}, "ground_state": {"method": "r²SCAN", "program": "dft", "energy_above_hull_meV_per_atom": 40, "magnetic_order": "antiferromagnetic"}, "notes_on_the_results": {"notes": ["By Löwdin's projections in the DFT code, Pt1's d orbitals hold 8.96 electrons, and dxy + dx²−y² − (dxz + dyz)/2 − dz² is +0.03, with z along the axis of Vzz; Pt3's d orbitals hold 8.94 electrons, and dxy + dx²−y² − (dxz + dyz)/2 − dz² is −0.03, with z along the axis of Vzz; Pt4's d orbitals hold 8.93 electrons, and dxy + dx²−y² − (dxz + dyz)/2 − dz² is −0.04, with z along the axis of Vzz. These counts move charge from anions to cations, so they compare only between sites with like neighbours, and to about 0.03 electron. A positive imbalance makes Vzz more positive, but uneven p orbitals, which aren't counted, often outweigh it.", "The gradient at Pt1, Pt2, Pt3 and Pt4 is what is left of large parts that cancel.", "At Mo and Cr, a coarser mesh of k-points may change the gradient by up to a quarter, or by 0.04 × 10²¹ V/m² where it is small.", "We haven't compared a gradient at Pt1, Pt2, Pt3 and Pt4 with measurement, so the known error doesn't cover it."]}, "run_times": {"this_property": ["r²SCAN single point with electric field gradients (11 atoms, 1,250 k-points, spin-polarised): 7.2 min on 16 vCPUs (Intel Xeon).", "r²SCAN single point with electric field gradients on a coarser k-mesh as a check (11 atoms, 600 k-points, spin-polarised): 87 s on 16 vCPUs (Intel Xeon).", "r²SCAN single point (11 atoms, 588 k-points, spin-polarised): 94 s on 16 vCPUs (AMD EPYC).", "Together these used 2.7 vCPU-hours."]}}